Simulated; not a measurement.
{"formula": "Ba6PSe2Br3", "space_group": "C2/m", "property": "relaxed structure and formation energy", "method": {"name": "r²SCAN+rVV10", "program": "dft"}, "notes": ["A learned potential took the relaxation's first steps, and DFT finished it. No distortion of lower symmetry was looked for, except any that an order of spins or orbitals brings, so the crystal may be unstable against one.", "The hull is built from a list of measured and predicted phases of these elements, in the same method. Most of those were relaxed by a learned potential and then loosely by DFT, which in a few left the potential's cell as it was.", "The states at the Fermi level are averaged over about 0.1 eV.", "A label such as Ba1 counts that element's sites, in the structure's order.", "Our list of phases has no other structure of this formula, so none was compared."], "structure": {"cell": {"a": 8.069, "b": 13.973, "c": 8.07, "beta": 109.44}, "sites": [["Ba", "4i", 0.2482, 0, 0.7709], ["Ba", "8j", 0.2383, 0.1622, 0.2281], ["P", "2a", 0, 0, 0], ["Se", "4g", 0, 0.3336, 0], ["Br", "2d", 0, 0.5, 0.5], ["Br", "4h", 0, 0.1687, 0.5]], "relaxed_in": "r²SCAN+rVV10", "before_relaxation": {"source": "a calculated one from the Alexandria database", "space_group": "C2/m", "cell": {"a": 8.163, "b": 14.117, "c": 8.249, "beta": 109.22}, "sites": [["Ba", "4i", 0.2482, 0, 0.775], ["Ba", "8j", 0.2364, 0.1618, 0.224], ["P", "2a", 0, 0, 0], ["Se", "4g", 0, 0.3336, 0], ["Br", "2d", 0, 0.5, 0.5], ["Br", "4h", 0, 0.1684, 0.5]]}}, "values": {"formation_energy_eV_per_atom": -2.076, "energy_above_hull_meV_per_atom": 0, "cohesive_energy_eV_per_atom": 4.31, "band_gap_eV": 0.0, "states_at_fermi_level_per_eV_per_atom": 0.34, "unenhanced_sommerfeld_coefficient_mJ_per_K2_per_mol_of_atoms": 0.81, "density_g_per_cm3": 4.85, "volume_Å3_per_atom": 35.75, "magnetic_order": "none", "dimensions_of_bonding": 3, "is_polar": false, "nearest_neighbours_Å": {"Ba–P": 3.14, "Ba–Se": 3.23, "Ba–Br": 3.37}, "neighbours": {"Ba1": "1 P at 3.15 Å, 2 Se at 3.23 Å and 3 Br (2 at 3.38 and 1 at 3.44 Å) [BaPSe₂Br₃ octahedron, angles 86 to 94°]", "Ba2": "1 P at 3.14 Å, 2 Se at 3.23 Å and 3 Br (2 at 3.37 and 1 at 3.43 Å) [BaPSe₂Br₃ octahedron, angles 86 to 94°]", "P": "6 Ba (4 at 3.14 and 2 at 3.15 Å)", "Se": "6 Ba at 3.23 Å", "Br1": "6 Ba (4 at 3.37 and 2 at 3.44 Å)", "Br2": "6 Ba (2 at 3.37, 2 at 3.38 and 2 at 3.43 Å)"}, "lowest_mixture_of_other_formulas": [{"formula": "Ba6P2SeBr3", "space_group": "C2/m", "share_of_atoms": 0.5, "formation_energy_eV_per_atom": -1.974, "structure_is_from": "Alexandria"}, {"formula": "Ba6Se5Br", "space_group": "C2/m", "share_of_atoms": 0.3, "formation_energy_eV_per_atom": -2.335, "structure_is_from": "Alexandria"}, {"formula": "BaBr2", "space_group": "Pnma", "share_of_atoms": 0.15, "formation_energy_eV_per_atom": -2.556, "structure_is_from": "the Materials Project"}, {"formula": "Ba", "share_of_atoms": 0.05}], "energy_above_that_mixture_meV_per_atom": -5}, "notes_on_the_results": {"notes": ["Through its 1 P, 2 Se and 3 Br, each Ba shares edges with 12 Ba, and corners with 6 Ba (Ba–P/Se/Br–Ba 177 to 180°).", "The formation energy is relative to bcc Ba, black P (measured enthalpies usually start from red P or else from white P, which lies higher), trigonal Se and solid Br₂.", "No moments survive from a start with parallel spins."], "on_the_method": {"known_error": "On compounds with a large volume per atom in our tests, it missed measured formation enthalpies by 0.06 eV per atom and volumes by 1.7% on average. Its competing phases and elements may have used any of our builds. Put on one zero, their energies agreed within 0.13 meV per atom in nine of ten, but about one magnetic run in fifty ended in another state."}}, "run_times": {"relaxation_and_ground_state": ["The learned potential PET-MAD, first guess at the structure, which DFT may not use (12 atoms): 13 s on 4 vCPUs (AMD EPYC).", "r²SCAN+rVV10 single point (12 atoms, 3×3×3 k-mesh, spin-polarised): 28 s on 4 vCPUs (Intel Xeon).", "r²SCAN+rVV10 single point, 2 runs (12 atoms, 84 k-points, light settings): 9 s and 21 s (spin-polarised) on 16 vCPUs (Intel Xeon).", "r²SCAN+rVV10 relaxation, 2 runs (12 atoms): 20 s (100 k-points, 5 steps) and 25 s (6×6×6 k-mesh, 2 steps) on 16 vCPUs (Intel Xeon).", "r²SCAN+rVV10 single point with band energies (12 atoms, 96 k-points, bands at 150 k-points): 23 s on 16 vCPUs (Intel Xeon).", "Together these used 29 vCPU-minutes."]}}